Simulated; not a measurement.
{"formula": "Ca5Pb3", "space_group": "P6_3/mcm", "property": "optical response and colour of a metal", "method": {"name": "r²SCAN", "program": "dft", "known_error": "In our tests on 21 metals, its reflectance near 633 nm missed the measured one by 4 percentage points in the median, but by 19 to 28 in copper, TiN and AuAl₂, and in an earlier test by 38 in VN."}, "notes": ["The spectrum is that of independent particles, without local fields or spin–orbit coupling. The free electrons' damping isn't calculated, but taken as 0.1 eV. The transitions between bands are smeared by 0.1 eV, and their lifetimes, which would smooth peaks and dips, are left out.", "A reflectance is a flat surface's at normal incidence, and the colour is that of its mirror reflection in daylight. They and ε are means over polarisations. The film is free-standing and has that mean ε, and the sunlight is AM1.5G. The sphere is far smaller than the wavelength, and a value for a range is a mean over photon energy. The dip is the lowest clear local minimum from 390 to 750 nm, and its place is only rough.", "The lowest plasmon is taken as the first energy at which ε₁ rises through zero with an ε₂ under 2, or under 5 if that zero is sharp. The strongest peak of energy loss can lie far higher. Over 8 eV ε₁ often grazes zero, so the plasmon can be many eV wide, and another zero could have counted. Its energy hasn't been tested against measurement.", "The remaining notes are on the crystal's structure and ground state.", "A real form can lie above another if it is made at high pressure or temperature. DFT can also misrank two forms, as r²SCAN puts rutile above anatase, and hcp Co above bcc."], "values": {"unscreened_plasma_energy_of_free_electrons_eV": 1.87, "least_unscreened_plasma_energy_over_polarisations_eV": 1.26, "polarisation_of_plasmon_and_onset": "along c", "lowest_plasmon_eV": 8.32, "interband_onset_eV": null, "reflectance_percent": {"450 nm": 48, "550 nm": 46, "633 nm": 46, "650 nm": 46}, "permittivity_at_633_nm": {"ε1": 3.5, "ε2": 16}, "dip_in_reflectance": {"wavelength_nm": 580, "reflectance_percent": 42}, "interband_ε2": {"0.5 eV": 20, "0.75 eV": 13, "1 eV": 10, "1.25 eV": 15, "1.5 eV": 13, "2 eV": 15, "3 eV": 9.9, "5 eV": 6.1}, "colour_CIELAB": {"L*": 74, "a*": -3, "b*": -3, "C*": 4}, "sunlight_absorbed_by_an_opaque_piece_percent": 54, "daylight_through_a_10_nm_film_percent": 29, "width_of_hyperbolic_range_eV": 0.0, "absorption_of_a_small_sphere_in_water_um2_per_um3": {"400 to 700 nm": 19, "700 to 1350 nm": 5.8}, "mean_interband_ε2_from_800_to_2500_nm": 13}, "structure": {"cell": {"a": 9.417, "c": 6.907}, "sites": [["Ca", "4d", "1/3", "2/3", 0], ["Ca", "6g", 0.2715, 0, 0.25], ["Pb", "6g", 0.6159, 0, 0.25]], "relaxed_in": "r²SCAN", "starting_structure": "a calculated one from the Materials Project"}, "ground_state": {"method": "r²SCAN", "program": "dft", "energy_above_hull_meV_per_atom": 25, "magnetic_order": "none"}, "notes_on_the_results": {"notes": ["The free electrons' plasma energy is 1.87 eV (1.3 across c and 2.7 along c). The plasmon is given for light polarised along c, where the crystal conducts best. That polarisation's ε₁ first rises through zero at 0.98 eV, but with an ε₂ of 12 that is too damped to count as a plasmon. The lowest zero that is sharp, or has little loss, is the plasmon at 8.32 eV.", "Up to 8 eV, the mean ε₂ of the transitions between bands has a local peak of 17 at 1.8 eV. For light polarised along c, the ε₂ of the transitions between bands is already over 1 at 0.3 eV, the lowest energy that is looked at, so no onset is given. A clear window, in which it stays under 1 just above the plasmon, is looked for only where the plasmon lies under 5 eV.", "At 633 nm, depending on the polarisation, it reflects 49% across c and 40% along c, a contrast of 9 points.", "The absorption of a small sphere of it in water has no strong, clear peak between 0.5 and 5 eV, but rises to 87 μm² per μm³ by 5 eV. The sphere's plasmon needs ε₁ near −3.5 and a small ε₂.", "From 3.36 eV to 4.33 eV, ε₁ is negative for one polarisation and positive for another, and that is the widest of several such stretches. But to count as hyperbolic it has to be larger in size than ε₂ in both, and no such range is 0.05 eV wide. Within that stretch it comes nearest at 4.17 eV, where ε is 1.4 + 7.8i across c and −1.1 + 6.3i along c.", "The remaining notes are on the crystal's structure and ground state.", "Another structure of this formula, one built by analogy with a form of Ca₅Sn₃, in space group I4/mcm, lies 10 meV per atom below the crystal."]}, "run_times": {"this_property": ["r²SCAN single point with independent-particle optics (16 atoms, 175 k-points, 284 bands, k·p interpolation between the k-points): 3.9 min on 4 vCPUs (AMD EPYC)."]}}